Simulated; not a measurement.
{"material": "amorphous Mg₀.₆Al₀.₄O₀.₇₃N₀.₃₁ on GaN", "family": "amorphous insulators on GaN and silicon carbide", "design": {"channel": "GaN", "host": "Mg", "guest": "Al", "share": 0.4, "nitrogen": 0.3}, "what": "one periodic stack of amorphous Mg₀.₆Al₀.₄O₀.₇₃N₀.₃₁ and GaN(0001), with two interfaces", "formula": "Al28Ga120Mg42H18N144O57", "method": "Quenched from the melt with the learned potential PET-MAD, and partly relaxed in r²SCAN with the channel's inner planes held. The barriers use this stack's line-up, HSE06 edges for the channel, and dielectric-dependent PBE0 edges for the vibrating glass. The channel is two mirrored halves, whose backs are capped with hydrogen and face each other across a gap.", "check_against_measurements": {"summary": "Barriers for holes were compared with 18 photoemission values from three groups, mostly of simple oxides on GaN. A change of insulator within one group's values was 0.63 eV off, against 1.03 eV for predicting no change, but among the metal oxides alone it was hardly better than predicting no change. Barriers for electrons failed the same check (1.6 eV off, no better than no change), and oxynitrides, the interface's own dipole and the other properties are unchecked.", "properties": {"barrier for holes": {"bar": "missed, with an error in a change of 0.63 eV, where 0.5 was allowed and predicting no change gives 1.03", "least_change_taken_as_resolved": "0.65 eV"}}, "failed": {"barrier for electrons": "an error in a change of 1.63 eV, against a bar of 0.50 and 1.60 for predicting no change"}}, "known_limit": "Against 12 measured cases on GaN and SiC, ten of this method's conduction edges were within about 0.8 eV, as often high as low. MgO's was about 3 eV too low, and that of an oxide of Al and Ti 1.5 eV too high. So a change in the barrier for electrons between insulators was no better than predicting none.", "caveats": ["By our own rule, a cell is partly crystallised if its cations' strongest Bragg peak is over half a perfect crystal's. Glassy ones have 0.15 to 0.4 of it, and some lie between.", "The hybrid's gaps of these glasses can miss those of real films by about 2 eV either way. Silica's is 9.9 eV against a measured 8.9 (Afanas'ev and Stesmans, 2000), and MgO's barriers on GaN are 2.3 eV for holes and 0.1 for electrons, against a measured 1.2 and 2.8 (Supardan and colleagues, 2019)."], "why_null": "On GaN, this method put the conduction edge about 3 eV too low for MgO, and 1.5 eV too high for an oxide of Al and Ti, so it gives no barrier for electrons for insulators like those.", "against_photoemission": "This very pair wasn't compared. In the check's MgO on GaN, the insulator's conduction edge over the channel's valence edge is 2.91 eV below one group's measured value, and the barrier for holes is 1.12 eV above one group's measured value. Nitrogen moves the valence edge, and this design may miss by another amount.", "quench_ps": 13.8, "partly_crystallised": false, "strongest_bragg_peak_of_the_cations": 0.324, "barriers_ev": {"electrons": null, "holes": -0.237}, "r2scan_gap_at_one_k_point_ev": 0.698, "largest_force_left_ev_angstrom": 0.059, "structure_from_learned_potential": {"lattice_angstrom": [[9.567, 5.524, 0.0], [-9.567, 5.524, 0.0], [0.0, 0.0, 48.167]], "sites_fractional": [["Ga", 0.0026, 0.5031, 0.5822], ["Ga", 0.1675, 0.8377, 0.5823], ["Ga", 0.0016, 0.0015, 0.5839], ["Ga", 0.1682, 0.3358, 0.5808], ["Ga", 0.3405, 0.6735, 0.5825], ["Ga", 0.3354, 0.17, 0.5804], ["Ga", 0.5077, 0.5045, 0.5855], ["Ga", 0.6695, 0.8309, 0.5794], ["Ga", 0.5017, 0.0033, 0.5813], ["Ga", 0.669, 0.3325, 0.5857], ["Ga", 0.8392, 0.6723, 0.585], ["Ga", 0.8317, 0.1669, 0.5808], ["N", 0.1714, 0.6693, 0.5702], ["N", 0.3345, 0.0017, 0.5689], ["N", 0.1657, 0.1689, 0.5686], ["N", 0.3373, 0.504, 0.5708], ["N", 0.5029, 0.8352, 0.5685], ["N", 0.5047, 0.3379, 0.5696], ["N", 0.6706, 0.6654, 0.5688], ["N", 0.8356, 0.0014, 0.5691], ["N", 0.6677, 0.1689, 0.5685], ["N", 0.8362, 0.5026, 0.5705], ["N", 0.0018, 0.8371, 0.5689], ["N", 0.0013, 0.3359, 0.5692], ["Ga", 0.1672, 0.667, 0.5288], ["Ga", 0.3332, 1.0, 0.5283], ["Ga", 0.1659, 0.1661, 0.5283], ["Ga", 0.3351, 0.5008, 0.5291], ["Ga", 0.5002, 0.8336, 0.528], ["Ga", 0.5018, 0.3349, 0.5292], ["Ga", 0.6673, 0.6652, 0.5286], ["Ga", 0.8345, 0.0003, 0.5283], ["Ga", 0.6666, 0.1679, 0.5284], ["Ga", 0.8327, 0.5003, 0.5296], ["Ga", 0.9993, 0.8333, 0.5288], ["Ga", 0.0001, 0.3339, 0.5282], ["N", 0.0, 0.5, 0.5153], ["N", 0.1667, 0.8333, 0.5153], ["N", 0.0, 0.0, 0.5153], ["N", 0.1667, 0.3333, 0.5153], ["N", 0.3333, 0.6667, 0.5153], ["N", 0.3333, 0.1667, 0.5153], ["N", 0.5, 0.5, 0.5153], ["N", 0.6667, 0.8333, 0.5153], ["N", 0.5, 0.0, 0.5153], ["N", 0.6667, 0.3333, 0.5153], ["N", 0.8333, 0.6667, 0.5153], ["N", 0.8333, 0.1667, 0.5153], ["Ga", 0.0, 0.5, 0.4747], ["Ga", 0.1667, 0.8333, 0.4747], ["Ga", 0.0, 0.0, 0.4747], ["Ga", 0.1667, 0.3333, 0.4747], ["Ga", 0.3333, 0.6667, 0.4747], ["Ga", 0.3333, 0.1667, 0.4747], ["Ga", 0.5, 0.5, 0.4747], ["Ga", 0.6667, 0.8333, 0.4747], ["Ga", 0.5, 0.0, 0.4747], ["Ga", 0.6667, 0.3333, 0.4747], ["Ga", 0.8333, 0.6667, 0.4747], ["Ga", 0.8333, 0.1667, 0.4747], ["N", 0.1667, 0.6667, 0.4614], ["N", 0.3333, 1.0, 0.4614], ["N", 0.1667, 0.1667, 0.4614], ["N", 0.3333, 0.5, 0.4614], ["N", 0.5, 0.8333, 0.4614], ["N", 0.5, 0.3333, 0.4614], ["N", 0.6667, 0.6667, 0.4614], ["N", 0.8333, 1.0, 0.4614], ["N", 0.6667, 0.1667, 0.4614], ["N", 0.8333, 0.5, 0.4614], ["N", 0.0, 0.8333, 0.4614], ["N", 1.0, 0.3333, 0.4614], ["Ga", 0.1667, 0.6667, 0.4207], ["Ga", 0.3333, 1.0, 0.4207], ["Ga", 0.1667, 0.1667, 0.4207], ["Ga", 0.3333, 0.5, 0.4207], ["Ga", 0.5, 0.8333, 0.4207], ["Ga", 0.5, 0.3333, 0.4207], ["Ga", 0.6667, 0.6667, 0.4207], ["Ga", 0.8333, 1.0, 0.4207], ["Ga", 0.6667, 0.1667, 0.4207], ["Ga", 0.8333, 0.5, 0.4207], ["Ga", 0.0, 0.8333, 0.4207], ["Ga", 1.0, 0.3333, 0.4207], ["N", 0.0, 0.5, 0.4075], ["N", 0.1667, 0.8333, 0.4075], ["N", 0.0, 0.0, 0.4075], ["N", 0.1667, 0.3333, 0.4075], ["N", 0.3333, 0.6667, 0.4075], ["N", 0.3333, 0.1667, 0.4075], ["N", 0.5, 0.5, 0.4075], ["N", 0.6667, 0.8333, 0.4075], ["N", 0.5, 0.0, 0.4075], ["N", 0.6667, 0.3333, 0.4075], ["N", 0.8333, 0.6667, 0.4075], ["N", 0.8333, 0.1667, 0.4075], ["Ga", 0.0, 0.5, 0.3668], ["Ga", 0.1667, 0.8333, 0.3668], ["Ga", 0.0, 0.0, 0.3668], ["Ga", 0.1667, 0.3333, 0.3668], ["Ga", 0.3333, 0.6667, 0.3668], ["Ga", 0.3333, 0.1667, 0.3668], ["Ga", 0.5, 0.5, 0.3668], ["Ga", 0.6667, 0.8333, 0.3668], ["Ga", 0.5, 0.0, 0.3668], ["Ga", 0.6667, 0.3333, 0.3668], ["Ga", 0.8333, 0.6667, 0.3668], ["Ga", 0.8333, 0.1667, 0.3668], ["N", 0.1667, 0.6667, 0.3535], ["N", 0.3333, 1.0, 0.3535], ["N", 0.1667, 0.1667, 0.3535], ["N", 0.3333, 0.5, 0.3535], ["N", 0.5, 0.8333, 0.3535], ["N", 0.5, 0.3333, 0.3535], ["N", 0.6667, 0.6667, 0.3535], ["N", 0.8333, 1.0, 0.3535], ["N", 0.6667, 0.1667, 0.3535], ["N", 0.8333, 0.5, 0.3535], ["N", 0.0, 0.8333, 0.3535], ["N", 1.0, 0.3333, 0.3535], ["H", 0.3333, 1.0, 0.3324], ["H", 0.1667, 0.1667, 0.3324], ["H", 0.3333, 0.5, 0.3324], ["H", 0.5, 0.8333, 0.3324], ["H", 0.6667, 0.6667, 0.3324], ["H", 0.6667, 0.1667, 0.3324], ["H", 0.8333, 0.5, 0.3324], ["H", 0.0, 0.8333, 0.3324], ["H", 1.0, 0.3333, 0.3324], ["Ga", 0.001, 0.5025, 0.9978], ["Ga", 0.1633, 0.8284, 0.0015], ["Ga", 0.0008, 0.9981, 0.0024], ["Ga", 0.1671, 0.3317, 0.999], ["Ga", 0.3313, 0.6683, 0.9975], ["Ga", 0.3303, 0.1658, 0.0013], ["Ga", 0.5009, 0.4996, 0.0002], ["Ga", 0.6664, 0.8322, 0.0002], ["Ga", 0.4981, 0.9973, 0.0077], ["Ga", 0.6651, 0.332, 0.9989], ["Ga", 0.8331, 0.6666, 0.9979], ["Ga", 0.837, 0.1688, 0.0015], ["N", 0.1671, 0.6652, 0.014], ["N", 0.3312, 0.9984, 0.0135], ["N", 0.166, 0.1661, 0.0144], ["N", 0.3345, 0.502, 0.0116], ["N", 0.5001, 0.8313, 0.0134], ["N", 0.5006, 0.3321, 0.0132], ["N", 0.6664, 0.6663, 0.0132], ["N", 0.832, 0.9987, 0.0136], ["N", 0.6657, 0.1669, 0.013], ["N", 0.8299, 0.4975, 0.0121], ["N", 0.9978, 0.8298, 0.0143], ["N", 0.002, 0.336, 0.0134], ["Ga", 0.1665, 0.6655, 0.0538], ["Ga", 0.3309, 0.9996, 0.055], ["Ga", 0.1664, 0.1674, 0.0545], ["Ga", 0.3332, 0.5003, 0.0531], ["Ga", 0.4996, 0.8303, 0.0547], ["Ga", 0.5009, 0.3339, 0.0539], ["Ga", 0.6674, 0.6663, 0.0537], ["Ga", 0.8331, 0.9996, 0.0542], ["Ga", 0.6686, 0.1691, 0.0548], ["Ga", 0.8338, 0.5004, 0.053], ["Ga", 0.9989, 0.832, 0.0543], ["Ga", 0.0015, 0.3352, 0.0537], ["N", 0.0, 0.5, 0.0672], ["N", 0.1667, 0.8333, 0.0672], ["N", 0.0, 0.0, 0.0672], ["N", 0.1667, 0.3333, 0.0672], ["N", 0.3333, 0.6667, 0.0672], ["N", 0.3333, 0.1667, 0.0672], ["N", 0.5, 0.5, 0.0672], ["N", 0.6667, 0.8333, 0.0672], ["N", 0.5, 0.0, 0.0672], ["N", 0.6667, 0.3333, 0.0672], ["N", 0.8333, 0.6667, 0.0672], ["N", 0.8333, 0.1667, 0.0672], ["Ga", 0.0, 0.5, 0.1078], ["Ga", 0.1667, 0.8333, 0.1078], ["Ga", 0.0, 0.0, 0.1078], ["Ga", 0.1667, 0.3333, 0.1078], ["Ga", 0.3333, 0.6667, 0.1078], ["Ga", 0.3333, 0.1667, 0.1078], ["Ga", 0.5, 0.5, 0.1078], ["Ga", 0.6667, 0.8333, 0.1078], ["Ga", 0.5, 0.0, 0.1078], ["Ga", 0.6667, 0.3333, 0.1078], ["Ga", 0.8333, 0.6667, 0.1078], ["Ga", 0.8333, 0.1667, 0.1078], ["N", 0.1667, 0.6667, 0.1211], ["N", 0.3333, 1.0, 0.1211], ["N", 0.1667, 0.1667, 0.1211], ["N", 0.3333, 0.5, 0.1211], ["N", 0.5, 0.8333, 0.1211], ["N", 0.5, 0.3333, 0.1211], ["N", 0.6667, 0.6667, 0.1211], ["N", 0.8333, 1.0, 0.1211], ["N", 0.6667, 0.1667, 0.1211], ["N", 0.8333, 0.5, 0.1211], ["N", 0.0, 0.8333, 0.1211], ["N", 1.0, 0.3333, 0.1211], ["Ga", 0.1667, 0.6667, 0.1618], ["Ga", 0.3333, 1.0, 0.1618], ["Ga", 0.1667, 0.1667, 0.1618], ["Ga", 0.3333, 0.5, 0.1618], ["Ga", 0.5, 0.8333, 0.1618], ["Ga", 0.5, 0.3333, 0.1618], ["Ga", 0.6667, 0.6667, 0.1618], ["Ga", 0.8333, 1.0, 0.1618], ["Ga", 0.6667, 0.1667, 0.1618], ["Ga", 0.8333, 0.5, 0.1618], ["Ga", 0.0, 0.8333, 0.1618], ["Ga", 1.0, 0.3333, 0.1618], ["N", 0.0, 0.5, 0.175], ["N", 0.1667, 0.8333, 0.175], ["N", 0.0, 0.0, 0.175], ["N", 0.1667, 0.3333, 0.175], ["N", 0.3333, 0.6667, 0.175], ["N", 0.3333, 0.1667, 0.175], ["N", 0.5, 0.5, 0.175], ["N", 0.6667, 0.8333, 0.175], ["N", 0.5, 0.0, 0.175], ["N", 0.6667, 0.3333, 0.175], ["N", 0.8333, 0.6667, 0.175], ["N", 0.8333, 0.1667, 0.175], ["Ga", 0.0, 0.5, 0.2157], ["Ga", 0.1667, 0.8333, 0.2157], ["Ga", 0.0, 0.0, 0.2157], ["Ga", 0.1667, 0.3333, 0.2157], ["Ga", 0.3333, 0.6667, 0.2157], ["Ga", 0.3333, 0.1667, 0.2157], ["Ga", 0.5, 0.5, 0.2157], ["Ga", 0.6667, 0.8333, 0.2157], ["Ga", 0.5, 0.0, 0.2157], ["Ga", 0.6667, 0.3333, 0.2157], ["Ga", 0.8333, 0.6667, 0.2157], ["Ga", 0.8333, 0.1667, 0.2157], ["N", 0.1667, 0.6667, 0.229], ["N", 0.3333, 1.0, 0.229], ["N", 0.1667, 0.1667, 0.229], ["N", 0.3333, 0.5, 0.229], ["N", 0.5, 0.8333, 0.229], ["N", 0.5, 0.3333, 0.229], ["N", 0.6667, 0.6667, 0.229], ["N", 0.8333, 1.0, 0.229], ["N", 0.6667, 0.1667, 0.229], ["N", 0.8333, 0.5, 0.229], ["N", 0.0, 0.8333, 0.229], ["N", 1.0, 0.3333, 0.229], ["H", 0.3333, 1.0, 0.2501], ["H", 0.1667, 0.1667, 0.2501], ["H", 0.3333, 0.5, 0.2501], ["H", 0.5, 0.8333, 0.2501], ["H", 0.6667, 0.6667, 0.2501], ["H", 0.6667, 0.1667, 0.2501], ["H", 0.8333, 0.5, 0.2501], ["H", 0.0, 0.8333, 0.2501], ["H", 1.0, 0.3333, 0.2501], ["N", 0.6979, 0.7122, 0.6752], ["Mg", 0.4966, 0.331, 0.6332], ["O", 0.6453, 0.315, 0.9572], ["O", 0.4184, 0.3014, 0.9145], ["Mg", 0.1531, 0.3239, 0.683], ["Mg", 0.2628, 0.5384, 0.7999], ["Mg", 0.6528, 0.7682, 0.8684], ["N", 0.9243, 0.8264, 0.8057], ["O", 0.1338, 0.5169, 0.7256], ["Al", 0.9614, 0.2976, 0.7884], ["Mg", 0.9987, 0.5029, 0.8954], ["O", 0.1541, 0.3091, 0.9614], ["N", 0.0614, 0.8665, 0.6745], ["Mg", 0.176, 0.8388, 0.8886], ["O", 0.6258, 0.19, 0.6853], ["O", 0.8355, 0.5043, 0.6783], ["Al", 0.1784, 0.3952, 0.7394], ["O", 0.1314, 0.5219, 0.8671], ["Mg", 0.1158, 0.6275, 0.8351], ["N", 0.5124, 0.7311, 0.716], ["Mg", 0.8393, 0.7018, 0.8999], ["N", 0.5775, 0.0035, 0.8272], ["Mg", 0.3965, 0.2837, 0.8059], ["Mg", 0.7147, 0.7072, 0.7943], ["N", 0.8337, 0.6817, 0.9583], ["Mg", 0.3578, 0.1932, 0.8794], ["O", 0.9799, 0.0914, 0.9146], ["Mg", 0.643, 0.1469, 0.6423], ["Mg", 0.1807, 0.6859, 0.6382], ["Mg", 0.8291, 0.505, 0.9416], ["Mg", 0.7839, 0.1375, 0.6886], ["O", 0.6634, 0.8209, 0.619], ["Al", 0.6691, 0.8477, 0.6919], ["O", 0.8651, 0.83, 0.8671], ["O", 0.6103, 0.5952, 0.762], ["Al", 0.6808, 0.6737, 0.6377], ["Al", 0.7418, 0.2293, 0.7536], ["O", 0.0899, 0.7888, 0.8496], ["O", 0.1454, 0.8184, 0.9632], ["Mg", 0.8451, 0.4594, 0.8049], ["N", 0.5454, 0.0458, 0.7558], ["O", 0.155, 0.3313, 0.6225], ["O", 0.9481, 0.1654, 0.811], ["O", 0.0431, 0.4762, 0.8034], ["O", 0.5683, 0.4177, 0.7081], ["Al", 0.6941, 0.3662, 0.6981], ["O", 0.1621, 0.6854, 0.9114], ["O", 0.905, 0.3055, 0.9127], ["O", 0.1467, 0.3435, 0.775], ["Mg", 0.5567, 0.8251, 0.9179], ["N", 0.7904, 0.9951, 0.7161], ["Mg", 0.5209, 0.7986, 0.8073], ["O", 0.3265, 0.8234, 0.7186], ["Mg", 0.3457, 0.0624, 0.7586], ["N", 0.778, 0.3742, 0.7313], ["O", 0.3238, 0.5203, 0.6792], ["O", 0.4017, 0.5279, 0.8713], ["Mg", 0.7226, 0.2007, 0.9356], ["O", 0.8718, 0.5808, 0.7744], ["Al", 0.0072, 0.8378, 0.9481], ["Mg", 0.7172, 0.5165, 0.7465], ["O", 0.8346, 0.5571, 0.8389], ["Mg", 0.4743, 0.0384, 0.7098], ["Al", 0.4763, 0.6238, 0.7489], ["Al", 0.4311, 0.8882, 0.851], ["N", 0.0106, 0.0098, 0.6239], ["O", 0.3299, 0.7068, 0.9607], ["Al", 0.0182, 0.8503, 0.6374], ["N", 0.8025, 0.5025, 0.8987], ["Al", 0.9874, 0.3245, 0.6348], ["Mg", 0.3859, 0.2954, 0.7274], ["N", 0.5259, 0.371, 0.856], ["O", 0.694, 0.8749, 0.7836], ["Mg", 0.8246, 0.9965, 0.6371], ["Al", 0.3166, 0.6241, 0.8662], ["Al", 0.1637, 0.1872, 0.7792], ["N", 0.6436, 0.6915, 0.9099], ["Mg", 0.5166, 0.5609, 0.6944], ["Mg", 0.6396, 0.9104, 0.747], ["O", 0.6659, 0.8233, 0.9612], ["O", 0.0127, 0.4934, 0.6229], ["Al", 0.5861, 0.0991, 0.7944], ["Al", 0.4785, 0.5027, 0.8408], ["Mg", 0.8746, 0.7084, 0.6897], ["Al", 0.5306, 0.155, 0.8431], ["N", 0.331, 0.7145, 0.8328], ["O", 0.9789, 0.7035, 0.7262], ["Al", 0.3431, 0.8154, 0.756], ["Mg", 0.0002, 0.4794, 0.6888], ["N", 0.3916, 0.6956, 0.7717], ["Mg", 0.7864, 0.1537, 0.8349], ["Al", 0.949, 0.1076, 0.7346], ["Mg", 0.0703, 0.1733, 0.8412], ["Al", 0.1714, 0.1721, 0.6328], ["N", 0.766, 0.2558, 0.7925], ["Mg", 0.8356, 0.0015, 0.9463], ["O", 0.8429, 0.1728, 0.6198], ["N", 0.0386, 0.8728, 0.9117], ["N", 0.5155, 0.5182, 0.6253], ["Mg", 0.9688, 0.5379, 0.7446], ["Mg", 0.8891, 0.9798, 0.7941], ["Al", 0.9169, 0.7477, 0.8386], ["O", 0.362, 0.4375, 0.8135], ["Mg", 0.1457, 0.7898, 0.7015], ["O", 0.6069, 0.6785, 0.8312], ["Mg", 0.5157, 0.4837, 0.8959], ["O", 0.1152, 0.2363, 0.7201], ["Mg", 0.1836, 0.0565, 0.6894], ["O", 0.1505, 0.0945, 0.8682], ["O", 0.8354, 0.1676, 0.9635], ["Al", 0.3149, 0.658, 0.7013], ["N", 0.9667, 0.2994, 0.6716], ["O", 0.2258, 0.8659, 0.7694], ["N", 0.0078, 0.5136, 0.959], ["O", 0.1897, 0.1408, 0.8131], ["O", 0.3227, 0.1865, 0.6182], ["N", 0.8473, 0.6889, 0.6246], ["O", 0.0189, 0.0504, 0.7618], ["O", 0.3356, 0.1827, 0.9636], ["O", 0.1484, 0.8225, 0.6202], ["Mg", 0.3424, 0.5146, 0.6385], ["Al", 0.5316, 0.8561, 0.6343], ["Mg", 0.1953, 0.9884, 0.8355], ["O", 0.3326, 0.0954, 0.7171], ["O", 0.5099, 0.9876, 0.6191], ["O", 0.7066, 0.0302, 0.9163], ["O", 0.1795, 0.6572, 0.6781], ["Mg", 0.1596, 0.1556, 0.9433], ["N", 0.6664, 0.3223, 0.6246], ["Al", 0.8689, 0.1458, 0.8978], ["O", 0.4774, 0.1648, 0.8077], ["O", 0.4714, 0.801, 0.8803], ["Al", 0.7198, 0.4276, 0.8645], ["Mg", 0.0099, 0.34, 0.9478], ["O", 0.3567, 0.4576, 0.7339], ["Al", 0.0029, 0.9808, 0.8886], ["O", 0.33, 0.2271, 0.7662], ["O", 0.9037, 0.2234, 0.7527], ["Al", 0.4838, 0.3217, 0.948], ["Mg", 0.8318, 0.5015, 0.6372], ["O", 0.361, 0.6964, 0.6244], ["O", 0.5331, 0.4969, 0.9611], ["Mg", 0.0106, 0.7862, 0.7702], ["Al", 0.1677, 0.6772, 0.9473], ["O", 0.0033, 0.9872, 0.9638], ["N", 0.3723, 0.0188, 0.863], ["O", 0.8947, 0.1194, 0.864], ["N", 0.647, 0.9569, 0.6638], ["O", 0.2274, 0.216, 0.6671], ["Al", 0.6665, 0.6701, 0.9468], ["O", 0.708, 0.2649, 0.8545]]}, "structure_after_r2scan": {"lattice_angstrom": [[9.567, 5.524, 0.0], [-9.567, 5.524, 0.0], [0.0, 0.0, 48.167]], "sites_fractional": [["Ga", 0.0015, 0.5024, 0.5824], ["Ga", 0.1662, 0.8372, 0.5825], ["Ga", 0.0004, 0.0011, 0.5839], ["Ga", 0.1669, 0.3352, 0.5811], ["Ga", 0.3394, 0.6735, 0.5828], ["Ga", 0.3343, 0.1702, 0.5807], ["Ga", 0.5064, 0.5037, 0.5854], ["Ga", 0.6685, 0.831, 0.5796], ["Ga", 0.5012, 0.0031, 0.5813], ["Ga", 0.6665, 0.3312, 0.5857], ["Ga", 0.8383, 0.6724, 0.585], ["Ga", 0.8309, 0.1665, 0.581], ["N", 0.1705, 0.6693, 0.5702], ["N", 0.3336, 0.0017, 0.5691], ["N", 0.1649, 0.1689, 0.5686], ["N", 0.3358, 0.5038, 0.5708], ["N", 0.5019, 0.8347, 0.5684], ["N", 0.5031, 0.3373, 0.5694], ["N", 0.6698, 0.6656, 0.5688], ["N", 0.8345, 0.001, 0.5689], ["N", 0.6672, 0.1683, 0.5685], ["N", 0.8354, 0.5024, 0.5705], ["N", 0.0013, 0.837, 0.5688], ["N", 0.0007, 0.3356, 0.5691], ["Ga", 0.1672, 0.6671, 0.529], ["Ga", 0.3331, 0.0001, 0.5286], ["Ga", 0.1658, 0.1662, 0.5284], ["Ga", 0.3349, 0.5008, 0.5293], ["Ga", 0.5001, 0.8335, 0.5282], ["Ga", 0.5016, 0.3348, 0.5293], ["Ga", 0.6673, 0.6653, 0.5288], ["Ga", 0.8343, 0.0003, 0.5285], ["Ga", 0.6666, 0.1679, 0.5285], ["Ga", 0.8327, 0.5003, 0.5297], ["Ga", 0.9992, 0.8334, 0.529], ["Ga", 0.0001, 0.3339, 0.5284], ["N", 0.0, 0.5, 0.5153], ["N", 0.1667, 0.8333, 0.5153], ["N", 0.0, 0.0, 0.5153], ["N", 0.1667, 0.3333, 0.5153], ["N", 0.3333, 0.6667, 0.5153], ["N", 0.3333, 0.1667, 0.5153], ["N", 0.5, 0.5, 0.5153], ["N", 0.6667, 0.8333, 0.5153], ["N", 0.5, 0.0, 0.5153], ["N", 0.6667, 0.3333, 0.5153], ["N", 0.8333, 0.6667, 0.5153], ["N", 0.8333, 0.1667, 0.5153], ["Ga", 0.0, 0.5, 0.4747], ["Ga", 0.1667, 0.8333, 0.4747], ["Ga", 0.0, 0.0, 0.4747], ["Ga", 0.1667, 0.3333, 0.4747], ["Ga", 0.3333, 0.6667, 0.4747], ["Ga", 0.3333, 0.1667, 0.4747], ["Ga", 0.5, 0.5, 0.4747], ["Ga", 0.6667, 0.8333, 0.4747], ["Ga", 0.5, 0.0, 0.4747], ["Ga", 0.6667, 0.3333, 0.4747], ["Ga", 0.8333, 0.6667, 0.4747], ["Ga", 0.8333, 0.1667, 0.4747], ["N", 0.1667, 0.6667, 0.4614], ["N", 0.3333, 1.0, 0.4614], ["N", 0.1667, 0.1667, 0.4614], ["N", 0.3333, 0.5, 0.4614], ["N", 0.5, 0.8333, 0.4614], ["N", 0.5, 0.3333, 0.4614], ["N", 0.6667, 0.6667, 0.4614], ["N", 0.8333, 1.0, 0.4614], ["N", 0.6667, 0.1667, 0.4614], ["N", 0.8333, 0.5, 0.4614], ["N", 0.0, 0.8333, 0.4614], ["N", 1.0, 0.3333, 0.4614], ["Ga", 0.1667, 0.6667, 0.4207], ["Ga", 0.3333, 1.0, 0.4207], ["Ga", 0.1667, 0.1667, 0.4207], ["Ga", 0.3333, 0.5, 0.4207], ["Ga", 0.5, 0.8333, 0.4207], ["Ga", 0.5, 0.3333, 0.4207], ["Ga", 0.6667, 0.6667, 0.4207], ["Ga", 0.8333, 1.0, 0.4207], ["Ga", 0.6667, 0.1667, 0.4207], ["Ga", 0.8333, 0.5, 0.4207], ["Ga", 0.0, 0.8333, 0.4207], ["Ga", 1.0, 0.3333, 0.4207], ["N", 0.0, 0.5, 0.4075], ["N", 0.1667, 0.8333, 0.4075], ["N", 0.0, 0.0, 0.4075], ["N", 0.1667, 0.3333, 0.4075], ["N", 0.3333, 0.6667, 0.4075], ["N", 0.3333, 0.1667, 0.4075], ["N", 0.5, 0.5, 0.4075], ["N", 0.6667, 0.8333, 0.4075], ["N", 0.5, 0.0, 0.4075], ["N", 0.6667, 0.3333, 0.4075], ["N", 0.8333, 0.6667, 0.4075], ["N", 0.8333, 0.1667, 0.4075], ["Ga", 0.0, 0.5, 0.3668], ["Ga", 0.1667, 0.8333, 0.3668], ["Ga", 0.0, 0.0, 0.3668], ["Ga", 0.1667, 0.3333, 0.3668], ["Ga", 0.3333, 0.6667, 0.3668], ["Ga", 0.3333, 0.1667, 0.3668], ["Ga", 0.5, 0.5, 0.3668], ["Ga", 0.6667, 0.8333, 0.3668], ["Ga", 0.5, 0.0, 0.3668], ["Ga", 0.6667, 0.3333, 0.3668], ["Ga", 0.8333, 0.6667, 0.3668], ["Ga", 0.8333, 0.1667, 0.3668], ["N", 0.1667, 0.6667, 0.3535], ["N", 0.3333, 1.0, 0.3535], ["N", 0.1667, 0.1667, 0.3535], ["N", 0.3333, 0.5, 0.3535], ["N", 0.5, 0.8333, 0.3535], ["N", 0.5, 0.3333, 0.3535], ["N", 0.6667, 0.6667, 0.3535], ["N", 0.8333, 1.0, 0.3535], ["N", 0.6667, 0.1667, 0.3535], ["N", 0.8333, 0.5, 0.3535], ["N", 0.0, 0.8333, 0.3535], ["N", 1.0, 0.3333, 0.3535], ["H", 0.3333, 1.0, 0.3324], ["H", 0.1667, 0.1667, 0.3324], ["H", 0.3333, 0.5, 0.3324], ["H", 0.5, 0.8333, 0.3324], ["H", 0.6667, 0.6667, 0.3324], ["H", 0.6667, 0.1667, 0.3324], ["H", 0.8333, 0.5, 0.3324], ["H", 0.0, 0.8333, 0.3324], ["H", 1.0, 0.3333, 0.3324], ["Ga", 0.0, 0.5008, 0.9974], ["Ga", 0.1622, 0.827, 0.001], ["Ga", 0.0003, 0.9971, 0.0019], ["Ga", 0.1657, 0.3299, 0.9985], ["Ga", 0.3306, 0.6676, 0.9971], ["Ga", 0.3292, 0.1647, 0.0012], ["Ga", 0.5001, 0.4983, 0.0], ["Ga", 0.6656, 0.8306, 0.0001], ["Ga", 0.4974, 0.9965, 0.0071], ["Ga", 0.6634, 0.3305, 0.9985], ["Ga", 0.8317, 0.6653, 0.9977], ["Ga", 0.8357, 0.1674, 0.0011], ["N", 0.1667, 0.6644, 0.0138], ["N", 0.3302, 0.997, 0.0134], ["N", 0.165, 0.1651, 0.0143], ["N", 0.3334, 0.5009, 0.0114], ["N", 0.4992, 0.8304, 0.0133], ["N", 0.4996, 0.3311, 0.0133], ["N", 0.6653, 0.6648, 0.0133], ["N", 0.8316, 0.9977, 0.0135], ["N", 0.6649, 0.1661, 0.013], ["N", 0.8289, 0.4962, 0.012], ["N", 0.9973, 0.829, 0.0142], ["N", 0.0012, 0.3345, 0.0133], ["Ga", 0.1663, 0.6654, 0.0536], ["Ga", 0.3308, 0.9994, 0.0547], ["Ga", 0.166, 0.1673, 0.0542], ["Ga", 0.3329, 0.5001, 0.0527], ["Ga", 0.4995, 0.8303, 0.0544], ["Ga", 0.5008, 0.3339, 0.0538], ["Ga", 0.6673, 0.6661, 0.0536], ["Ga", 0.8332, 0.9996, 0.054], ["Ga", 0.6684, 0.169, 0.0545], ["Ga", 0.8336, 0.5002, 0.0528], ["Ga", 0.9988, 0.8319, 0.0541], ["Ga", 0.0014, 0.335, 0.0534], ["N", 0.0, 0.5, 0.0672], ["N", 0.1667, 0.8333, 0.0672], ["N", 0.0, 0.0, 0.0672], ["N", 0.1667, 0.3333, 0.0672], ["N", 0.3333, 0.6667, 0.0672], ["N", 0.3333, 0.1667, 0.0672], ["N", 0.5, 0.5, 0.0672], ["N", 0.6667, 0.8333, 0.0672], ["N", 0.5, 0.0, 0.0672], ["N", 0.6667, 0.3333, 0.0672], ["N", 0.8333, 0.6667, 0.0672], ["N", 0.8333, 0.1667, 0.0672], ["Ga", 0.0, 0.5, 0.1078], ["Ga", 0.1667, 0.8333, 0.1078], ["Ga", 0.0, 0.0, 0.1078], ["Ga", 0.1667, 0.3333, 0.1078], ["Ga", 0.3333, 0.6667, 0.1078], ["Ga", 0.3333, 0.1667, 0.1078], ["Ga", 0.5, 0.5, 0.1078], ["Ga", 0.6667, 0.8333, 0.1078], ["Ga", 0.5, 0.0, 0.1078], ["Ga", 0.6667, 0.3333, 0.1078], ["Ga", 0.8333, 0.6667, 0.1078], ["Ga", 0.8333, 0.1667, 0.1078], ["N", 0.1667, 0.6667, 0.1211], ["N", 0.3333, 1.0, 0.1211], ["N", 0.1667, 0.1667, 0.1211], ["N", 0.3333, 0.5, 0.1211], ["N", 0.5, 0.8333, 0.1211], ["N", 0.5, 0.3333, 0.1211], ["N", 0.6667, 0.6667, 0.1211], ["N", 0.8333, 1.0, 0.1211], ["N", 0.6667, 0.1667, 0.1211], ["N", 0.8333, 0.5, 0.1211], ["N", 0.0, 0.8333, 0.1211], ["N", 1.0, 0.3333, 0.1211], ["Ga", 0.1667, 0.6667, 0.1618], ["Ga", 0.3333, 1.0, 0.1618], ["Ga", 0.1667, 0.1667, 0.1618], ["Ga", 0.3333, 0.5, 0.1618], ["Ga", 0.5, 0.8333, 0.1618], ["Ga", 0.5, 0.3333, 0.1618], ["Ga", 0.6667, 0.6667, 0.1618], ["Ga", 0.8333, 1.0, 0.1618], ["Ga", 0.6667, 0.1667, 0.1618], ["Ga", 0.8333, 0.5, 0.1618], ["Ga", 0.0, 0.8333, 0.1618], ["Ga", 1.0, 0.3333, 0.1618], ["N", 0.0, 0.5, 0.175], ["N", 0.1667, 0.8333, 0.175], ["N", 0.0, 0.0, 0.175], ["N", 0.1667, 0.3333, 0.175], ["N", 0.3333, 0.6667, 0.175], ["N", 0.3333, 0.1667, 0.175], ["N", 0.5, 0.5, 0.175], ["N", 0.6667, 0.8333, 0.175], ["N", 0.5, 0.0, 0.175], ["N", 0.6667, 0.3333, 0.175], ["N", 0.8333, 0.6667, 0.175], ["N", 0.8333, 0.1667, 0.175], ["Ga", 0.0, 0.5, 0.2157], ["Ga", 0.1667, 0.8333, 0.2157], ["Ga", 0.0, 0.0, 0.2157], ["Ga", 0.1667, 0.3333, 0.2157], ["Ga", 0.3333, 0.6667, 0.2157], ["Ga", 0.3333, 0.1667, 0.2157], ["Ga", 0.5, 0.5, 0.2157], ["Ga", 0.6667, 0.8333, 0.2157], ["Ga", 0.5, 0.0, 0.2157], ["Ga", 0.6667, 0.3333, 0.2157], ["Ga", 0.8333, 0.6667, 0.2157], ["Ga", 0.8333, 0.1667, 0.2157], ["N", 0.1667, 0.6667, 0.229], ["N", 0.3333, 1.0, 0.229], ["N", 0.1667, 0.1667, 0.229], ["N", 0.3333, 0.5, 0.229], ["N", 0.5, 0.8333, 0.229], ["N", 0.5, 0.3333, 0.229], ["N", 0.6667, 0.6667, 0.229], ["N", 0.8333, 1.0, 0.229], ["N", 0.6667, 0.1667, 0.229], ["N", 0.8333, 0.5, 0.229], ["N", 0.0, 0.8333, 0.229], ["N", 1.0, 0.3333, 0.229], ["H", 0.3333, 1.0, 0.2501], ["H", 0.1667, 0.1667, 0.2501], ["H", 0.3333, 0.5, 0.2501], ["H", 0.5, 0.8333, 0.2501], ["H", 0.6667, 0.6667, 0.2501], ["H", 0.6667, 0.1667, 0.2501], ["H", 0.8333, 0.5, 0.2501], ["H", 0.0, 0.8333, 0.2501], ["H", 1.0, 0.3333, 0.2501], ["N", 0.6944, 0.7145, 0.6748], ["Mg", 0.4944, 0.3312, 0.6345], ["O", 0.6406, 0.3107, 0.9575], ["O", 0.4072, 0.2968, 0.915], ["Mg", 0.1505, 0.3251, 0.6838], ["Mg", 0.2586, 0.5361, 0.8004], ["Mg", 0.6505, 0.7719, 0.8685], ["N", 0.9185, 0.8248, 0.8065], ["O", 0.1363, 0.5162, 0.7256], ["Al", 0.9581, 0.2956, 0.7888], ["Mg", 0.9896, 0.4969, 0.895], ["O", 0.1506, 0.3043, 0.9611], ["N", 0.0582, 0.8684, 0.675], ["Mg", 0.1732, 0.8371, 0.8884], ["O", 0.6216, 0.1887, 0.6857], ["O", 0.8295, 0.5011, 0.6777], ["Al", 0.1798, 0.3944, 0.7401], ["O", 0.1193, 0.5135, 0.8667], ["Mg", 0.1078, 0.6224, 0.835], ["N", 0.5082, 0.7311, 0.7161], ["Mg", 0.8328, 0.696, 0.8998], ["N", 0.5703, 0.9988, 0.8277], ["Mg", 0.3949, 0.2821, 0.8073], ["Mg", 0.7078, 0.7074, 0.7953], ["N", 0.8308, 0.6791, 0.9582], ["Mg", 0.3546, 0.1919, 0.8789], ["O", 0.9748, 0.0868, 0.9145], ["Mg", 0.6384, 0.1453, 0.6432], ["Mg", 0.1779, 0.6855, 0.6391], ["Mg", 0.8268, 0.5026, 0.9415], ["Mg", 0.7815, 0.138, 0.6894], ["O", 0.6621, 0.822, 0.6189], ["Al", 0.6645, 0.8484, 0.6924], ["O", 0.8594, 0.8258, 0.8676], ["O", 0.6159, 0.6005, 0.7613], ["Al", 0.6788, 0.6743, 0.6377], ["Al", 0.7398, 0.2304, 0.754], ["O", 0.0827, 0.7837, 0.85], ["O", 0.1424, 0.8145, 0.9629], ["Mg", 0.8401, 0.4554, 0.8054], ["N", 0.5404, 0.0447, 0.756], ["O", 0.1527, 0.3306, 0.6222], ["O", 0.9461, 0.1645, 0.8114], ["O", 0.0386, 0.4728, 0.8035], ["O", 0.5642, 0.4164, 0.7064], ["Al", 0.6906, 0.3651, 0.6984], ["O", 0.1584, 0.681, 0.911], ["O", 0.9003, 0.2994, 0.9124], ["O", 0.1446, 0.3424, 0.7754], ["Mg", 0.5471, 0.8178, 0.9184], ["N", 0.7887, 0.9953, 0.7163], ["Mg", 0.5147, 0.7969, 0.8078], ["O", 0.319, 0.8205, 0.7193], ["Mg", 0.3413, 0.0615, 0.7595], ["N", 0.7786, 0.3751, 0.7312], ["O", 0.3199, 0.5213, 0.6792], ["O", 0.3865, 0.5207, 0.8719], ["Mg", 0.7188, 0.1976, 0.9348], ["O", 0.8803, 0.5815, 0.7753], ["Al", 0.0043, 0.8349, 0.9479], ["Mg", 0.7391, 0.5377, 0.7457], ["O", 0.8259, 0.5524, 0.8393], ["Mg", 0.4715, 0.0385, 0.7111], ["Al", 0.4764, 0.6246, 0.7491], ["Al", 0.4226, 0.8806, 0.8516], ["N", 0.0092, 0.0094, 0.6237], ["O", 0.3293, 0.7062, 0.9603], ["Al", 0.0167, 0.8508, 0.6379], ["N", 0.7954, 0.4964, 0.8993], ["Al", 0.9853, 0.3238, 0.635], ["Mg", 0.3928, 0.2992, 0.7289], ["N", 0.5207, 0.3764, 0.8572], ["O", 0.6899, 0.8756, 0.7841], ["Mg", 0.8237, 0.9966, 0.6382], ["Al", 0.3043, 0.6182, 0.8667], ["Al", 0.1626, 0.1874, 0.7801], ["N", 0.6377, 0.6879, 0.91], ["Mg", 0.5133, 0.5614, 0.6947], ["Mg", 0.6377, 0.9112, 0.7474], ["O", 0.6638, 0.8197, 0.9615], ["O", 0.0112, 0.4922, 0.6225], ["Al", 0.5823, 0.0969, 0.7946], ["Al", 0.47, 0.5027, 0.8417], ["Mg", 0.8685, 0.7061, 0.689], ["Al", 0.5255, 0.1401, 0.8434], ["N", 0.3226, 0.7097, 0.8332], ["O", 0.9627, 0.6891, 0.7252], ["Al", 0.3404, 0.8143, 0.7565], ["Mg", 0.9922, 0.4768, 0.6897], ["N", 0.3876, 0.693, 0.7719], ["Mg", 0.7819, 0.1508, 0.8349], ["Al", 0.9466, 0.1076, 0.7353], ["Mg", 0.0662, 0.17, 0.8416], ["Al", 0.1691, 0.1716, 0.6333], ["N", 0.7618, 0.2527, 0.7929], ["Mg", 0.8316, 0.9975, 0.946], ["O", 0.8435, 0.1721, 0.6196], ["N", 0.0332, 0.8678, 0.9116], ["N", 0.5141, 0.5183, 0.625], ["Mg", 0.9733, 0.5356, 0.7456], ["Mg", 0.8858, 0.9788, 0.7944], ["Al", 0.9104, 0.7433, 0.839], ["O", 0.3578, 0.4354, 0.8139], ["Mg", 0.1373, 0.7862, 0.7022], ["O", 0.5983, 0.6784, 0.8319], ["Mg", 0.5041, 0.4803, 0.8959], ["O", 0.1121, 0.2359, 0.7205], ["Mg", 0.1796, 0.0593, 0.691], ["O", 0.145, 0.0905, 0.8686], ["O", 0.8315, 0.1646, 0.9633], ["Al", 0.3085, 0.6555, 0.7024], ["N", 0.9634, 0.2986, 0.6717], ["O", 0.2215, 0.8637, 0.7697], ["N", 0.0063, 0.5102, 0.9587], ["O", 0.187, 0.1382, 0.8138], ["O", 0.3211, 0.1895, 0.6182], ["N", 0.8454, 0.6888, 0.6245], ["O", 0.0178, 0.0512, 0.7624], ["O", 0.3332, 0.1791, 0.9636], ["O", 0.1458, 0.8212, 0.6203], ["Mg", 0.3412, 0.5148, 0.6389], ["Al", 0.5308, 0.8566, 0.6347], ["Mg", 0.1898, 0.984, 0.836], ["O", 0.3309, 0.0976, 0.718], ["O", 0.5106, 0.9875, 0.6188], ["O", 0.7011, 0.0237, 0.9165], ["O", 0.1732, 0.655, 0.6787], ["Mg", 0.1597, 0.1534, 0.9419], ["N", 0.6625, 0.3202, 0.6244], ["Al", 0.8626, 0.1389, 0.8976], ["O", 0.4739, 0.1613, 0.8087], ["O", 0.461, 0.7948, 0.881], ["Al", 0.7094, 0.4227, 0.8649], ["Mg", 0.0069, 0.3354, 0.9471], ["O", 0.3577, 0.4577, 0.7341], ["Al", 0.9974, 0.9757, 0.8886], ["O", 0.329, 0.2278, 0.7672], ["O", 0.901, 0.2232, 0.7531], ["Al", 0.4799, 0.3185, 0.9478], ["Mg", 0.8278, 0.4994, 0.6371], ["O", 0.3592, 0.6967, 0.6243], ["O", 0.5304, 0.4937, 0.9612], ["Mg", 0.0111, 0.7855, 0.7733], ["Al", 0.1655, 0.6744, 0.9467], ["O", 0.002, 0.9852, 0.9635], ["N", 0.3651, 0.0131, 0.8635], ["O", 0.8858, 0.1093, 0.8639], ["N", 0.6444, 0.958, 0.664], ["O", 0.2235, 0.2162, 0.6673], ["Al", 0.6629, 0.6666, 0.9466], ["O", 0.6984, 0.2594, 0.8553]]}, "definitions": "The barrier for holes is the channel's valence edge less the insulator's, and that for electrons is the insulator's conduction edge less the channel's. By our own rule, the glass's valence edge passes over one filled level for every 20 anions, which in oxides usually puts it 0.2 to 0.7 eV under the highest, and with nitrogen can put it further. Its conduction edge passes over up to as many empty levels that are spread over fewer than ten atoms.", "run_times": ["r²SCAN and HSE06 on the channel's crystal (4 atoms): 11 s on 16 vCPUs (Intel Xeon).", "melt, quench and vibrations of the glass with PET-MAD, 6 runs (133 atoms): 1,603 to 4,838 s each on 4 vCPUs (AMD EPYC, Intel Xeon).", "r²SCAN relaxation of the glass in the DFT code, 6 runs (133 atoms): 153 to 515 s each on 16 vCPUs (Intel Xeon).", "levels of the glass in the DFT code, once with HSE06 and twice with dielectric-dependent PBE0, 6 runs (133 atoms): 308 to 2,222 s each on 16 vCPUs (Intel Xeon).", "melt and quench of the insulator on the channel with PET-MAD, 10 runs (319 atoms): 1,259 to 1,819 s each on 16 vCPUs (AMD EPYC, Intel Xeon).", "r²SCAN relaxation of the stack in the DFT code, 10 runs (409 atoms): 436 to 784 s each on 16 vCPUs (Intel Xeon)."]}